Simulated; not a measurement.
{"formula": "K3LiZr2Te6", "space_group": "C2/m", "property": "Bader charges", "method": {"name": "r²SCAN+rVV10, with Bader's analysis of the density", "program": "our DFT code", "known_error": "In our tests on over 100 crystals, our DFT code's and VASP's mean charges of an element differed by 0.01 e in the median, and by about 0.3 e at most, in perchlorates, where our DFT code's match a calculation with all the electrons."}, "notes": ["A Bader charge is not an oxidation state: in a salt it's usually smaller, and in an alloy it also counts how the atoms share the space.", "Our own script averages the atoms' charges, and gives any maximum of the density on a bond between two like atoms of a non-metal or metalloid to those atoms.", "The values leave out spin–orbit coupling.", "The remaining notes are on the crystal's structure and ground state.", "Without spin–orbit coupling, a narrow gap in r²SCAN+rVV10 of a compound of Sb, Te, Hg or Tl can be too wide as well as too narrow.", "With spin–orbit coupling a gap in r²SCAN+rVV10 is usually too narrow, so it needn't be nearer the real one than the gap without."], "structure": {"cell": {"a": 7.45, "b": 12.922, "c": 8.4, "beta": 107.15}, "sites": [["K", "2a", 0, 0, 0], ["K", "4g", 0, 0.3394, 0], ["Li", "2d", 0, 0.5, 0.5], ["Zr", "4h", 0, 0.1679, 0.5], ["Te", "4i", 0.2216, 0, 0.699], ["Te", "8j", 0.2411, 0.3268, 0.7032]], "relaxed_in": "r²SCAN+rVV10", "starting_structure": "a calculated one from the Alexandria database"}, "values": {"mean_charges_e": {"K": 0.78, "Li": 0.9, "Zr": 1.87, "Te": -1.16}, "mean_basin_volumes_Å3": {"K": 22.0, "Li": 4.3, "Zr": 15.3, "Te": 47.5}}, "ground_state": {"method": "r²SCAN+rVV10", "program": "our DFT code", "energy_above_hull_meV_per_atom": 0, "magnetic_order": "none"}, "run_times": {"this_property": ["Our DFT code, r²SCAN+rVV10 single point with Bader charges (12 atoms, 100 k-points): 17 s on 16 vCPUs (Intel Xeon)."]}}